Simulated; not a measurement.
{"formula": "W2N3", "space_group": "P6_3/mmc", "property": "surface energy and work function", "of": {"face": "(0 0 0 1)", "termination": "N, with W at 1.11 Å beneath it as cut"}, "method": {"name": "r²SCAN+rVV10 on a slab", "program": "dft", "known_error": "In our r²SCAN tests, work functions were 0.2 eV too low on average and up to 0.7 (37 faces of 16 crystals), and five elements' mean surface energies within 21% of measurement; compounds' are untested."}, "notes": ["The surface stress is rough: in our test on one face of a metal, it went from 0.8 to 1.9 N/m with the mesh and the thickness.", "Layers, chains or molecules can stay where the learned potential left them, with forces under the limit, so the outer atoms' moves are unsure.", "The cut breaks no bond between nearest neighbours.", "The slab is bare and stoichiometric. A learned potential (PET-OMat) chose its cut and starting positions, from which r²SCAN+rVV10 relaxed it. A reconstruction may have been missed, and no other thickness was tried.", "The values leave out spin–orbit coupling.", "The remaining notes are on the crystal's structure and ground state.", "A real form can lie above another if it is made at high pressure or temperature. DFT can also misrank two forms, as r²SCAN puts rutile above anatase, and hcp Co above bcc."], "structure": {"cell": {"a": 2.889, "c": 15.406}, "sites": [["W", "4f", "1/3", "2/3", 0.6553], ["N", "2c", "1/3", "2/3", 0.25], ["N", "4f", "1/3", "2/3", 0.0833]], "relaxed_in": "r²SCAN+rVV10", "starting_structure": "a calculated one from the Materials Project", "slab": {"atoms": 10, "thickness_A": 15.4, "surface_cell": {"a": 2.89, "b": 2.89, "gamma": 120.0}}}, "values": {"surface_energy_J_per_m2": 0.27, "cleavage_energy_meV_per_A2": 33.8, "work_function_eV": 7.21, "tensile_surface_stress_averaged_over_directions_N_per_m": 0.1, "outer_atoms_move_out_from_slab_middle_A": {"N": 0.0}}, "ground_state": {"method": "r²SCAN+rVV10", "program": "dft", "energy_above_hull_meV_per_atom": 380, "magnetic_order": "none"}, "notes_on_the_results": {"notes": ["The remaining notes are on the crystal's structure and ground state.", "The crystal lies 380 meV per atom above another structure of this formula, one from the Materials Project in space group Cm."]}, "run_times": {"this_property": ["The learned potential PET-OMat, first guess at the structure, which DFT may not use (10 atoms): 9 s on 4 vCPUs (Intel Xeon).", "The learned potential PET-OMat, screening and relaxations of candidate slabs, 2 runs: 3.3 min (at most 200 atoms, 1 face) and 8.2 min (at most 112 atoms, 14 faces) on 16 vCPUs (AMD EPYC).", "r²SCAN+rVV10 relaxation in a fixed cell (10 atoms, 169 k-points, cell with vacuum, 5 steps): 8 s on 16 vCPUs (AMD EPYC).", "r²SCAN+rVV10 single point, 2 runs (10 atoms): 16 s (361 k-points, cell with vacuum) and 22 s (1,805 k-points) on 4 vCPUs.", "Together these used 3.1 vCPU-hours."]}}